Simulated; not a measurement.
{"formula": "Tl2CdZnF6", "space_group": "P4/mmm", "property": "spin–orbit splittings at the band edges", "method": {"name": "r²SCAN with spin–orbit coupling", "program": "dft", "known_error": "In our tests on 11 semiconductors with no atom heavier than tellurium, r²SCAN's split-off energies were typically 5% under the measured ones (in Carrier and Wei, arXiv:cond-mat/0403409), while its gaps are usually too narrow, and its spin splittings have had only one test against measurement (Sakano et al., arXiv:1205.3005)."}, "notes": ["The bands, and so the gap, were made self-consistent with spin–orbit coupling, with no atom moved.", "The crystal has an inversion, which with time reversal keeps every level twofold, so no band's spins are split.", "The remaining notes are on the crystal's structure and ground state.", "Without spin–orbit coupling, the gap in r²SCAN of a halide of Tl or Pb is typically about 10% too narrow.", "With spin–orbit coupling a gap in r²SCAN is usually too narrow, so it needn't be nearer the real one than the gap without."], "structure": {"cell": {"a": 4.3, "c": 8.456}, "sites": [["Tl", "2g", 0, 0, 0.2637], ["Cd", "1c", 0.5, 0.5, 0], ["Zn", "1d", 0.5, 0.5, 0.5], ["F", "2e", 0, 0.5, 0.5], ["F", "2f", 0, 0.5, 0], ["F", "2h", 0.5, 0.5, 0.2702]], "relaxed_in": "r²SCAN", "starting_structure": "a calculated one from the Alexandria database"}, "values": {"r²SCAN_gap_without_the_coupling_eV": 4.24, "r²SCAN_gap_with_the_coupling_eV": 4.07, "valence_top_at": "M", "conduction_bottom_at": "Γ", "valence_spin_splitting_meV": 0, "valence_spin_splitting_coefficient_α_eV_Å": 0, "conduction_spin_splitting_meV": 0, "conduction_spin_splitting_coefficient_α_eV_Å": 0}, "ground_state": {"method": "r²SCAN", "program": "dft", "energy_above_hull_meV_per_atom": 12, "magnetic_order": "none"}, "notes_on_the_results": {"notes": ["Without the coupling, neither edge is a threefold level that lies clear of the other bands, so no split-off energy is given."]}, "run_times": {"this_property": ["r²SCAN+SOC single point with band energies (10 atoms, 64 k-points, with a search for the band edges over many further k-points): 8 s on 16 vCPUs (Intel Xeon)."]}}